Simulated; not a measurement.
{"formula": "Cu2InAlS4", "space_group": "I-4", "property": "point defect", "of": {"defect": "Mg on In's site"}, "method": {"name": "r²SCAN supercell at one k-point, searched from several starting structures in PBEsol, corrected for its size, and set against HSE06's band edges", "program": "VASP 6.6.1, with our DFT code for the band edges and the permittivity, and pydefect 0.10.1 for the correction", "known_error": "Twenty-four acceptors' levels were 0.26 eV from measured ones on average, and mostly too deep; formation energies were 0.5 eV off for Schottky and Frenkel pairs, nearly all in halides, and a like calculation of neutral oxygen vacancies was 0.8 eV off."}, "notes": ["Charges from +1 to −1 were calculated, in a supercell of 48 atoms whose images lie 10.1 Å apart. There, at one mean-value k-point, away from Γ, VASP relaxed eight defect structures with PBEsol, and then, with r²SCAN, the best at each charge that the defect held. A relaxation stops, often at its first step in the second functional, once it is predicted to gain under 4 meV more in the first or 8 meV in the second, and that gain is counted. One that runs out of steps may have up to 50 meV left. The size correction (after Kumagai and Oba) uses a static permittivity of 9.2 to 9.7 by axis.", "Only the nearest neighbours are listed, so longer bonds may be left out.", "The remaining notes are on the crystal's structure and ground state.", "r²SCAN puts Cu's and Ag's filled d levels too high, so such a compound's gap is typically 0.6 to 1.1 eV too narrow, and can close."], "structure": {"cell": {"a": 5.406, "c": 10.805}, "sites": [["Cu", "2a", 0, 0, 0], ["Cu", "2c", 0, 0.5, 0.25], ["In", "2b", 0, 0, 0.5], ["Al", "2d", 0, 0.5, 0.75], ["S", "8g", 0.2319, 0.2399, 0.8674]], "relaxed_in": "r²SCAN", "starting_structure": "a calculated one from the Materials Project"}, "values": {"host_band_gap_eV": 2.06, "stable_charges": [0, -1], "transition_levels": [{"charges": "0/-1", "above_valence_band_eV": 0.14, "below_conduction_band_eV": 1.92, "kind": "shallow acceptor"}], "formation_energy_with_fermi_level_at_valence_band_top_eV": {"0": 0.96, "-1": 1.1}, "formation_energy_with_fermi_level_in_mid_gap_eV": 0.07, "growth_for_these_energies": {"favours_the_defect": "most", "chemical_potentials_from_elements_at_0_K_eV": {"Mg": -2.71, "In": -1.27}, "in_equilibrium_with": ["solid CuInS₂ from the Materials Project", "solid MgS from the Materials Project", "solid Cu₂InS₃ from Alexandria"]}}, "ground_state": {"method": "r²SCAN", "program": "our DFT code", "energy_above_hull_meV_per_atom": 5, "magnetic_order": "none"}, "notes_on_the_results": {"notes": ["Aligned by the mean electrostatic potential, HSE06's valence-band top lies 0.77 eV below r²SCAN's, and its conduction-band bottom 0.10 eV above r²SCAN's, whose gap is 1.19 eV with the supercell's settings. Unless it is said below, a deep level stays put while those edges move, so its depth changes by that edge's shift.", "The level (0/−1) is shallow: no deeper state of its hole was found by a search that began in PBEsol, and a hydrogen-like model with a calculated band mass of 0.92 free-electron masses binds it by roughly 0.14 eV.", "At a charge of −1, it has 4 S at 2.41 Å, where In had 4 S at 2.48 Å.", "These energies put the crystal 5 meV per atom above its competing phases of other formulas, which is within the functional's error, so it is taken as level with them, which narrows the chemical potentials' range or fixes them.", "With the Fermi level less than 0.96 eV below the conduction-band bottom its energy is below zero, so it would form until it had pushed the Fermi level back."]}, "run_times": {"this_property": ["Our DFT code, r²SCAN single point (8 atoms, 75 k-points): 6 s on 4 vCPUs (Intel Xeon 6975P-C).", "Our DFT code, HSE06 single point (8 atoms, 5×5×5 k-mesh): 42 s on 16 vCPUs (AMD EPYC).", "Our DFT code, r²SCAN single point with band energies (8 atoms, 128 k-points, bands at 4 k-points): 8 s on 4 vCPUs (AMD EPYC).", "Our DFT code, r²SCAN DFPT Γ-point phonons, permittivity and Born charges with their ground state (8 atoms, 128 k-points, further k-points of its own for the field's response): 32 s on 16 vCPUs (AMD EPYC 9R45).", "pydefect, finite-size charge corrections, 7 runs: 2 to 3 s each on 4 vCPUs (AMD EPYC), summing to 18 s.", "Its runs, timed or not, include those on the perfect crystal, and any on an element, but not those behind its hull of competing phases."]}}